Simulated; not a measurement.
{"film": "amorphous In–Mg oxide (In:Mg = 5:1)", "defect": "one added H", "series": "Added H atoms in amorphous In–Mg oxide (In:Mg = 5:1), from site to site", "method": "Plane-wave PAW DFT in our DFT code, at the one k-point (¼, ¼, ¼) and at the film's own fixed lattice. r²SCAN found the structures, with the middle of a smooth cutoff at 330 eV in the searches and then at 540 eV. HSE06, DD-PBE0 and HISS are single points at those structures, at 510 eV. DD-PBE0 has 1/ε∞ = 0.254 of exact exchange, by the film's calculated ε∞, and HISS is a double range-separated hybrid. An even number of electrons was relaxed without spin, and then tested for a lower magnetic state in r²SCAN, but in the hybrids only at saddles with a narrow gap. \"HSE06, relaxed\" is no single point, but has each structure converged again in HSE06. At each charge DFT relaxed starting structures about the site, and for a full shell that stayed there a learned potential proposed more. The lowest form at the site was taken, which needn't be the lowest in the cell. Where hops were searched, it then settled, step by step, into any lower minimum that it reaches with its electrons kept, either over less than 0.2 eV or, if that minimum is no hop away, by a way no higher than its lowest hop. Values are for the settled form unless they say otherwise. H was searched throughout one sphere, of radius 3.5 Å about an O, so its forms lie at different places. At +1 it's a hydroxyl. At −1 it was searched as H⁻ on metal, and separately as a hydroxyl beside two electrons that metals trap within 4.2 Å of the H, and a level takes the lower of those in each method unless it says otherwise. That second search mostly began by drawing two metals together as the O between them made way, or by making room for a lone pair on any Sn, Sb or Ge. It had no learned potential, hops or settling, so how fast its form arises is unknown, and charge 0 wasn't started from it. A formation energy has the Fermi level at the conduction edge, counts O from ½O₂ and H from ½H₂ at rest, and has Kumagai and Oba's correction for a charge's images. A level (q/q′) is the Fermi level at which those charges tie. Levels are counted from the same method's conduction edge in the perfect cell, with its atoms at rest, so a negative one is in the gap and a positive one in the band. That edge is at Γ, from a 2×2×2 mesh. Electrons that spread over more than a quarter of the atoms are the band's, and give no value. Atoms' shares and charges, lengths and harmonic wavenumbers are r²SCAN's. A free energy adds the ideal gas and three modes for each atom that comes or goes, and no other change in the film's vibrations or edges. To see whether the glass itself had relaxed, each full shell's form was undone, with any missing O put back in the best of up to 25 holes. A form one hop away wasn't, and may include such a gain. It's the end of one of the lowest few hops, and others may end lower. A metal counts as bonded to O and to H within 2.65 and 2.45 Å for In and 2.65 and 2.45 Å for Mg. A bond to O is broken or made if it passes that by 0.15 Å on both sides. Coordinates are in Å from the O, the vacant site, the H or the middle of two H.", "film's_making": "The film is modelled by 6 cubic and periodic cells of 145 atoms, with no surface and no hydrogen of their own. They're fully oxidised (In at +3, Mg at +2), so no cation dopes them, and they have no carriers. A learned potential cooled each from a melt, at 30 K/ps from 1,900 to 700 K, at no pressure. Its cations began mixed at random, and cells so small can't show whether they would separate. 2 more of this film's cells were dropped for beginning to crystallise. r²SCAN relaxed the cells to zero pressure, though a cube keeps a shear stress, mostly of 1 to 2 GPa, and aged them: it put a vacancy (neutral, and +2) or a proton at each O, or a hydride beside each metal atom, relaxed, undid that and relaxed again, and kept forms that were over 0.04 eV lower with no O–O or metal–metal bond. A wider search can still find lower ones. A sputtered or ALD film isn't made so, and its structure may differ.", "known_errors": "A random sample of defects was repeated, across some tens of amorphous oxides of In or Sn with various other cations. At the same structures, 34 r²SCAN levels differed in VASP by 0.03 eV, and 70 formation energies by 0.05 (root mean squares; 2 and 4% of the gap). From each method's conduction edge, 136 levels lay on average 0.53 eV higher in r²SCAN than in the RPA with G₀W₀'s edge, and 0.38 higher in HSE06 (20 and 14% of G₀W₀'s gap). DD-PBE0's and HISS's differed from the RPA's by 2 and 4% of it (root mean squares), though their gaps are 19 and 23% wider. None of those was a one-electron level, or that of a hydroxyl's own search. At 16 sites in ten oxides with other cations than In, Ga and Zn, about 50% more starts were added to r²SCAN's search for a hydroxyl at −1. Fourteen kept their energy within 0.05 eV. One came out 0.09 eV higher, and one 0.74 lower, which lowers its level by about a third of r²SCAN's gap. The following tests are of the same methods in amorphous In–Ga–Zn oxides. At 34 sites r²SCAN's search was repeated with twice the effort and another seed. Of their 60 forms, 49 kept their energy within 0.05 eV. Seven came out lower, by up to 0.4 eV (about 30% of r²SCAN's gap), and four higher, by up to 0.75. Forms in five compositions were relaxed again in cells eight times as large, in r²SCAN at the lower cutoff and with no new search. Some bare vacancies then gave their electrons to the band, and fell by 0.4 to 1.5 eV (30% of r²SCAN's gap or more), so the small cell can hold forms that a film wouldn't. They were all three neutral ones whose filled level lay within 0.3 eV of the conduction edge, three of 13 from there to 0.7, and seven of nine at +1 within 0.6, but none of 13 deeper forms. With electrons kept at the defect, 39 levels moved by 0.05 eV (root mean square; 4% of that gap), and 81 formation energies by 0.06, but 20 others, in which more than five atoms move over 0.5 Å, by 0.18 (15%). Those tests were made before the hydroxyl was searched at −1. With about twice the starts its energy stayed within 0.05 eV at 17 of 24 sites, fell at six, by up to 0.3 eV (about 25% of r²SCAN's gap), and rose at one, by 0.4. A site then also starts from the whole cell's other minima, which lowered about one in eight, by a median of 0.3 eV and up to 1.2. Others may be missed by as much. In cells eight times as large, 20 forms with two electrons trapped beside one H were relaxed again too. Five of the nine whose filled level lay over r²SCAN's conduction edge or within 0.3 eV of it gave them to the band, but none of 11 deeper ones. With their electrons kept, their levels moved by 0.05 eV (root mean square; 3% of r²SCAN's gap). With the hydroxyl, 13 r²SCAN levels differed in VASP by 0.02 eV (2% of the gap), and 11 lay on average 0.57 eV over the RPA's, HSE06's 0.36 over, DD-PBE0's 0.04 under and HISS's 0.06 over (19, 12, 1 and 2% of G₀W₀'s gap). The correction for images puts its whole charge at the H, which by a model of two point charges lowers its level by about 0.02 eV.", "lab_check": "Nothing that this method gives for defects in this film has been checked against measurements. Against six measured amorphous oxides with Sn or Mg, HSE06's gaps were on average 31% too narrow, and HISS's and DD-PBE0's 12 and 15% off (root mean squares). What follows is of the same method in oxides of In, Ga and Zn alone. We found no measured thermodynamic level or formation energy of this defect in an amorphous film, so those and their trends with composition are unchecked. r²SCAN and HSE06 make H a shallow donor in crystalline ZnO, In₂O₃ and β-Ga₂O₃, as H or muonium is observed to be, while DD-PBE0 and HISS put its (+1/−1) level 0.3 eV under β-Ga₂O₃'s conduction edge. In dense amorphous InGaZnO₄ each method makes the lowest H⁺ stabler than the lowest H⁻ up to the conduction edge, in all eight cells, and in HSE06 no neutral atom was stable at any of 58 sites, as measured carriers and muons imply. A hydroxyl beside two trapped electrons, which was searched after that check, is stabler than the cell's lowest H⁺ at the edge in one of them in DD-PBE0 and HISS, and in none in r²SCAN or HSE06. With no bar set, H⁻'s filled level there (at the 50 or so sites where it stood out from the valence band) was on average 27% shallower in HSE06 than a measured state that grows with H but may be OH's, and 3 to 6% deeper in HISS and DD-PBE0. Five of hydrogen's harmonic wavenumbers in crystalline ZnO and In₂O₃ were 5.3% from measured ones in r²SCAN (root mean square, with the stretches' anharmonicity taken out), which just misses our bar of 5%. HSE06's gap of amorphous InGaZnO₄ is 21% under measured ones, and DD-PBE0's and HISS's are 8 to 9% over.", "cell": {"atoms": "In50 Mg10 O85", "side_Å": 12.34, "film's_density_g/cm³": 6.47}, "site": "cell 4, site 100, an O that was chosen at random, apart from its cell's others", "cell's_gap_eV": {"r²SCAN": 1.35, "HSE06": 2.25, "DD-PBE0": 2.98, "HISS": 3.13, "HSE06, relaxed": 2.3}, "calculated_static_permittivity_in_the_correction": 14.6, "charges": [{"charge": "+1", "starting_structures": "48, of which 7 went to another place or bonding", "hydrogen_is": "a hydroxyl", "hydrogen": [{"nearest_O_Å": 1.019, "next_O_Å": 1.56, "between_those_O_Å": 2.58, "nearest_O's_metals": "In at 2.22 Å (5 O), In at 2.23 Å (5 O), In at 2.33 Å (6 O)", "Bader_charge_e": 0.62}], "from_the_chosen_site_Å": 2.12, "film's_change": {"furthest_move": "O by 1.11 Å", "move_over_0.5_Å": "3 O and 1 In", "bonds_broken": "1 In–O and 1 Mg–O", "bonds_made": "3 In–O"}, "atoms_within_3.5_Å_xyz": "H 0.00 0.00 0.00; O 0.37 -0.14 0.94; O -0.45 0.19 -1.48; In 0.61 2.05 -1.41; In -0.92 -1.76 1.76; O -0.72 2.58 0.44; In 0.62 -1.44 -2.25; O -2.45 -1.37 0.17; In 0.62 1.92 2.00; In 2.27 -1.15 1.49; O 1.89 2.60 0.20; In -2.52 -0.59 -1.92", "H's_wavenumbers_cm⁻¹": [2646, 1218, 1093], "formation_energy_eV": {"r²SCAN": -1.0, "HSE06": -0.91, "DD-PBE0": -0.59, "HISS": -0.57, "HSE06, relaxed": -0.88}, "of_which_the_images'_correction_in_r²SCAN_eV": 0.11}, {"charge": "0", "searched_without": "any start from the hydroxyl beside trapped electrons, which with one electron may be a form too, and the lowest", "starting_structures": "2, of which 2 gave electrons to the conduction band", "no_form": "r²SCAN found none here, and the hybrids weren't tried."}, {"charge": "−1", "searched_as": "H⁻ on metal", "starting_structures": "45, of which 7 gave electrons to the conduction band and 2 went to another place or bonding", "hydrogen_is": "H on metal", "hydrogen": [{"nearest_O_Å": 2.461, "its_metals": "In at 1.81 Å (4 O), In at 2.11 Å (5 O), In at 2.22 Å (5 O)", "Bader_charge_e": -0.44}], "from_the_chosen_site_Å": 1.94, "film's_change": {"furthest_move": "O by 0.59 Å", "move_over_0.5_Å": "2 O and 1 In", "bonds_broken": "2 In–O"}, "atoms_within_3.5_Å_xyz": "H 0.00 0.00 0.00; In 1.25 1.30 -0.14; In -1.40 0.44 1.53; In -0.19 -2.17 -0.46; O 0.52 0.21 2.40; O -0.12 1.67 -1.86; O -1.68 -1.65 1.03; O 1.27 -1.42 -1.85; O -2.61 0.85 -0.17; O 1.41 -2.51 0.86; O 3.05 0.64 0.73; O -1.88 -1.96 -1.80; O 0.97 3.16 0.80; In -2.16 1.72 -2.13; In 2.87 -1.92 -0.55", "H's_wavenumbers_cm⁻¹": [1505, 916, 685], "highest_filled_Kohn–Sham_level_with_over_8%_on_H,_where_near_or_over_the_valence_edge_eV": {"r²SCAN": -1.08, "HSE06": -1.9, "DD-PBE0": -2.62, "HISS": -2.73, "HSE06, relaxed": -1.97}, "formation_energy_eV": {"r²SCAN": 1.35, "HSE06": 1.21, "DD-PBE0": 0.89, "HISS": 0.82, "HSE06, relaxed": 1.14}, "of_which_the_images'_correction_in_r²SCAN_eV": 0.09, "to_add_for_a_free_energy_eV": {"for its H, against 0.05 bar of H₂": {"100 °C": 0.31}}}, {"charge": "−1", "searched_as": "a hydroxyl beside two trapped electrons", "starting_structures": "97, of which 64 gave electrons to the conduction band, 5 went to another place or bonding and 9 trapped their charge elsewhere in the film", "hydrogen_is": "a hydroxyl", "hydrogen": [{"nearest_O_Å": 1.007, "next_O_Å": 1.64, "between_those_O_Å": 2.65, "nearest_O's_metals": "In at 2.23 Å (6 O), In at 2.24 Å (5 O), In at 2.38 Å (6 O)", "Bader_charge_e": 0.61}], "trapped_electrons": {"of_the_highest_filled_level": "In with 4 O has 24% (and gains 0.72 e), In with 5 O has 11% (and gains 0.33 e)", "closest_of_those_metals": "In–In at 2.89 Å, against 3.40 in the perfect film"}, "from_the_chosen_site_Å": 1.97, "film's_change": {"furthest_move": "O by 1.59 Å", "move_over_0.5_Å": "1 O", "bonds_broken": "1 In–O", "bonds_made": "3 In–O"}, "atoms_within_3.5_Å_xyz": "H 0.00 0.00 0.00; O 0.50 -0.88 -0.01; O -0.68 1.49 0.11; In 0.54 1.75 -1.65; In -0.92 -1.80 1.46; O -0.59 0.13 -2.57; In 0.63 -1.56 -2.28; In 2.25 -1.10 1.36; O -2.49 -1.43 -0.04; In 0.60 2.20 1.93; O 1.84 2.55 -0.01; O 0.79 -1.90 2.62; In -2.52 -0.71 -2.16; In -2.64 2.19 -0.33; O 2.35 1.04 2.33", "H's_wavenumbers_cm⁻¹": [2857, 1219, 1019], "trapped_electrons'_Kohn–Sham_level_eV": {"r²SCAN": -0.27, "HSE06": -0.78, "DD-PBE0": -1.46, "HISS": -1.29, "HSE06, relaxed": -0.86}, "formation_energy_eV": {"r²SCAN": 0.58, "HSE06": 0.45, "DD-PBE0": 0.14, "HISS": 0.29, "HSE06, relaxed": 0.42}, "of_which_the_images'_correction_in_r²SCAN_eV": 0.08, "relaxed_at_+1,_in_r²SCAN_at_the_lower_cutoff": {"over_the_form_given_at_+1_eV": 0.18, "film's_furthest_atom_from_its_first_place_Å": 0.42}}], "level_(+1/−1)_from_the_conduction_edge_eV": {"r²SCAN": 0.79, "HSE06": 0.68, "DD-PBE0": 0.37, "HISS": 0.43, "HSE06, relaxed": 0.65}, "that_level_with_each_form_at_−1_eV": {"searched as H⁻ on metal": {"r²SCAN": 1.17, "HSE06": 1.06, "DD-PBE0": 0.74, "HISS": 0.7, "HSE06, relaxed": 1.01}, "searched as a hydroxyl beside two trapped electrons": {"r²SCAN": 0.79, "HSE06": 0.68, "DD-PBE0": 0.37, "HISS": 0.43, "HSE06, relaxed": 0.65}}, "stable_charge_at_the_conduction_edge,_before_any_hop": {"r²SCAN": "+1", "HSE06": "+1", "DD-PBE0": "+1", "HISS": "+1", "HSE06, relaxed": "+1"}, "those_methods_agree_on_it": true, "notes": ["At charge +1, the film doesn't go back once the defect is undone, but in r²SCAN stays 0.06 eV over where it began.", "In the second form at −1, in r²SCAN, the highest filled level lies over the conduction edge or within 0.3 eV of it, so in a larger cell the band may take its electrons."], "note_on_the_runs": "A run of rough relaxations has up to four, with the time of all and the steps of the longest.", "run_times": ["rough r²SCAN relaxations of a search, in our DFT code, 58 runs (145 to 146 atoms): 63 to 1,130 s each on 4 vCPUs (AMD EPYC, Intel Xeon).", "relaxations with a learned potential, and not DFT, 2 runs (146 atoms): 7 s each on one shared H100.", "r²SCAN relaxation and single point, in our DFT code, 5 runs (145 to 146 atoms): 136 to 233 s each on 8 vCPUs (AMD EPYC).", "single points in HSE06, DD-PBE0, HISS, with the search for lower states, in our DFT code, 4 runs (145 to 146 atoms): 38 to 60 s each on one H100.", "HSE06 relaxation and single point, in our DFT code, 4 runs (145 to 146 atoms): 21 to 29 s each on one H100.", "r²SCAN force constants by finite differences, in our DFT code, 3 runs (146 atoms): 197 to 553 s each on 8 vCPUs (AMD EPYC, Intel Xeon).", "the molecule H₂ in each method, in our DFT code (2 atoms): 42 s on one H200.", "single points in r²SCAN, HSE06, DD-PBE0, HISS, with the search for lower states, in our DFT code (145 atoms): 4,831 s on 32 vCPUs (Intel Xeon).", "single points in HSE06, with the search for lower states, in our DFT code (145 atoms): 760 s on 32 vCPUs (AMD EPYC)."]}